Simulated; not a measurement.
{"material": "amorphous Hf₄₆Si₃₀Zr₁₅Y₉ oxide", "family": "amorphous high-κ oxides", "design": {"base": "Hf", "second": "Zr", "second_percent": 15, "third": "Y", "third_percent": 9, "fourth": "Si", "fourth_percent": 30, "nitrogen": 0}, "nominal_atomic_percent": {"Hf": 15.57, "O": 66.16, "Si": 10.15, "Y": 3.05, "Zr": 5.08}, "method": "One cell of this glass, which learned potentials quenched from the melt and DFT then relaxed. One cell's values scatter about the glass's. Springs kept the hot anions from pairing. So fast a quench leaves more disorder than a real glass has, and the composition may really crystallise or unmix. VASP then calculated the cells in r²SCAN+rVV10 at one k-point, without spin. A cell counts as relaxed if no force is over 0.15 eV/Å. A learned potential proposes how the ions follow a strain or a field, and directions in which it slides are pinned. That can leave one cell's modulus a fifth too high. The moduli are Voigt's averages, an upper bound. Neighbours are counted within 1.32 times the cation's usual distance to its three nearest anions, and their means are over the cations. The mean bond length averages each kind of bond's median. The formation energy is from the elements' crystals and molecules, whose runs had their own cutoff and k-meshes, with no correction. The electrons' responses are plain r²SCAN's. The spectrum is of independent electrons on a finer mesh, with the empty bands raised by HSE06's shift. Tauc's line is fitted where α is 30,000 to 200,000 per cm, and no gap is given where it ends well below the cells' lowest transitions. The index is at 633 nm, from ε∞ in a finite field, with that spectrum's dispersion.", "check_against_measurements": {"summary": "Against measurements on dense films and bulk glasses of oxides and oxynitrides, this method's mean error, and its root-mean-square error in a change, were: density 1% low and 5% (45 cases); Young's modulus 18% low and 21% (29 cases); index 1% high and 3% (34 cases); dielectric constant κ 3% low and 37% (76 cases); Tauc gap 13% low and 23% (31 cases, and 1 with no value). Over amorphous materials of all sorts, they were 1% high and 2% for 50 bond lengths, and 1% high and 13% for 53 coordination numbers. No formation energy or thermal conductivity was compared.", "properties": {"density": {"bar": "met", "least_change_taken_as_resolved": "12%"}, "Young's modulus": {"bar": "missed, with an error in a change of 21% (23% among films), against a bar of 11% and 64% for predicting no change", "least_change_taken_as_resolved": "26%"}, "refractive index": {"bar": "missed, with an error in a change of 4.1% among films, against a bar of 3.5% and 19% for predicting no change", "least_change_taken_as_resolved": "7%"}, "dielectric constant κ": {"bar": "missed, with an error in a change of 37% (45% among films), against a bar of 15% and 90% for predicting no change", "least_change_taken_as_resolved": "57%"}, "Tauc gap": {"bar": "missed, with an error in a change of 23%, against a bar of 9% and 39% for predicting no change", "least_change_taken_as_resolved": "26%"}, "mean bond length": {"bar": "missed, with an error in a change of 2.7% among films, against a bar of 2% and 22% for predicting no change", "least_change_taken_as_resolved": "4%"}, "mean coordination number": {"bar": "missed, with an error in a change of 13% (15% among films), against a bar of 10% and 69% for predicting no change", "least_change_taken_as_resolved": "17%"}}}, "atoms_in_the_cell": {"Hf": 16, "O": 65, "Si": 10, "Y": 2, "Zr": 5}, "density_g_per_cm3": 6.484, "youngs_modulus_gpa": 112.041, "mean_coordination": 5.667, "mean_bond_length_angstrom": 2.026, "formation_energy_ev_per_atom": -3.46, "static_dielectric_constant": 13.073, "refractive_index": 1.934, "tauc_gap_ev": 5.722, "bulk_modulus_gpa": 107.886, "shear_modulus_gpa": 42.219, "electronic_dielectric_constant": 3.646, "hse06_gap_between_levels_at_gamma_ev": 5.315, "failures": [], "structure_from_the_learned_potential": {"cubic_cell_side_angstrom": 10.763, "positions_angstrom": {"Hf": [[8.817, 7.284, 8.427], [9.142, 5.665, 3.397], [3.165, 2.333, 2.886], [3.292, 7.249, 1.424], [1.141, 4.958, 1.449], [9.017, 9.027, 0.269], [1.62, 10.128, 1.512], [8.075, 4.93, 0.477], [6.841, 10.418, 8.064], [6.512, 2.818, 2.568], [7.41, 8.431, 5.01], [8.185, 1.062, 5.15], [5.518, 1.772, 10.581], [1.537, 7.815, 9.409], [1.764, 2.782, 5.93], [10.422, 4.417, 8.81]], "O": [[9.871, 5.652, 1.445], [4.742, 10.708, 7.252], [5.883, 9.612, 3.552], [6.993, 6.609, 4.084], [2.383, 8.933, 0.209], [10.716, 1.846, 9.121], [1.525, 6.685, 0.386], [9.725, 3.155, 7.299], [8.737, 0.171, 0.093], [5.741, 4.273, 3.836], [4.313, 5.99, 4.915], [3.755, 0.816, 9.626], [4.72, 2.642, 1.661], [9.952, 2.086, 2.208], [6.605, 1.307, 8.994], [4.935, 6.58, 2.482], [9.168, 3.64, 10.232], [6.235, 5.066, 6.43], [8.85, 9.995, 4.306], [0.009, 6.378, 8.536], [7.814, 4.493, 2.45], [2.142, 5.928, 3.035], [8.471, 7.999, 6.594], [7.414, 1.357, 3.413], [0.605, 9.335, 4.416], [1.264, 2.077, 4.045], [9.618, 2.407, 4.808], [7.881, 9.07, 9.208], [1.593, 3.87, 7.95], [8.894, 0.654, 7.267], [9.105, 5.188, 5.295], [0.017, 4.306, 3.342], [9.315, 7.664, 3.705], [8.524, 5.239, 8.249], [3.094, 9.801, 5.034], [0.732, 1.298, 6.742], [0.887, 4.172, 10.365], [8.292, 6.911, 10.509], [3.138, 3.866, 4.408], [4.308, 3.551, 9.947], [3.384, 5.091, 1.101], [6.088, 5.274, 0.208], [1.906, 3.034, 1.544], [4.18, 6.576, 10.123], [6.907, 2.56, 5.955], [7.135, 2.794, 0.645], [10.431, 8.597, 9.639], [2.944, 0.451, 2.409], [1.732, 5.062, 5.867], [0.867, 0.821, 0.396], [2.388, 8.547, 2.794], [6.875, 10.393, 5.939], [2.666, 9.303, 8.442], [7.299, 8.859, 1.401], [5.864, 0.33, 1.169], [3.972, 4.727, 7.206], [4.805, 1.705, 4.3], [10.354, 9.408, 1.988], [5.304, 9.46, 9.196], [2.6, 6.64, 7.98], [5.614, 8.153, 5.946], [2.227, 7.291, 5.126], [6.528, 6.948, 8.343], [4.78, 8.725, 1.191], [3.485, 2.228, 6.468]], "Si": [[2.425, 5.175, 7.387], [10.01, 9.12, 3.583], [2.648, 5.735, 4.565], [10.178, 1.581, 7.608], [2.115, 8.702, 4.397], [4.481, 5.016, 10.686], [5.545, 5.915, 3.763], [10.585, 2.694, 3.541], [5.921, 9.648, 1.898], [3.944, 10.24, 8.654]], "Y": [[2.144, 2.39, 10.06], [6.112, 7.7, 10.384]], "Zr": [[4.845, 10.611, 5.166], [5.09, 6.638, 7.127], [9.761, 1.752, 0.265], [8.066, 4.218, 6.542], [4.923, 3.481, 5.681]]}}, "structure_relaxed_by_dft": {"cubic_cell_side_angstrom": 10.72, "positions_angstrom": {"Hf": [[8.77, 7.269, 8.41], [9.068, 5.633, 3.413], [3.165, 2.375, 2.817], [3.254, 7.25, 1.423], [1.099, 4.962, 1.44], [8.974, 8.959, 0.32], [1.622, 10.089, 1.519], [8.033, 4.888, 0.487], [6.813, 10.312, 8.018], [6.45, 2.726, 2.526], [7.32, 8.441, 4.989], [8.172, 1.05, 5.13], [5.496, 1.782, 10.484], [1.517, 7.76, 9.359], [1.836, 2.701, 5.899], [10.394, 4.384, 8.767]], "O": [[9.802, 5.654, 1.461], [4.727, 10.634, 7.266], [5.825, 9.647, 3.594], [6.968, 6.599, 4.049], [2.367, 8.903, 0.198], [10.689, 1.82, 9.105], [1.477, 6.695, 0.398], [9.657, 3.098, 7.304], [8.678, 0.141, 0.115], [5.718, 4.28, 3.734], [4.315, 5.954, 4.879], [3.733, 0.812, 9.597], [4.655, 2.693, 1.526], [9.93, 2.07, 2.223], [6.608, 1.267, 8.924], [4.917, 6.587, 2.426], [9.196, 3.635, 10.236], [6.207, 5.044, 6.395], [8.816, 9.952, 4.321], [0.039, 6.346, 8.453], [7.79, 4.411, 2.448], [2.114, 5.945, 3.006], [8.368, 8.055, 6.614], [7.509, 1.365, 3.364], [0.606, 9.284, 4.475], [1.282, 2.076, 4.032], [9.616, 2.404, 4.84], [7.83, 9.01, 9.226], [1.588, 3.769, 7.876], [8.882, 0.591, 7.237], [9.07, 5.177, 5.317], [0.015, 4.306, 3.346], [9.283, 7.622, 3.723], [8.492, 5.211, 8.253], [3.105, 9.799, 5.034], [0.768, 1.268, 6.723], [0.957, 4.232, 10.272], [8.254, 6.882, 10.496], [3.114, 3.889, 4.351], [4.293, 3.565, 9.841], [3.328, 5.067, 1.093], [6.05, 5.256, 0.227], [1.827, 3.033, 1.53], [4.139, 6.574, 10.107], [6.866, 2.543, 5.913], [7.12, 2.772, 0.592], [10.366, 8.531, 9.601], [2.941, 0.486, 2.402], [1.684, 5.018, 5.816], [0.851, 0.812, 0.421], [2.376, 8.543, 2.813], [6.785, 10.396, 5.896], [2.631, 9.25, 8.403], [7.248, 8.854, 1.445], [5.846, 0.425, 1.239], [3.902, 4.553, 7.068], [4.938, 1.837, 4.041], [10.331, 9.372, 2.024], [5.274, 9.404, 9.208], [2.665, 6.537, 7.957], [5.599, 8.079, 5.993], [2.262, 7.257, 5.132], [6.49, 6.891, 8.348], [4.728, 8.766, 1.216], [3.592, 1.941, 6.113]], "Si": [[2.395, 5.1, 7.325], [9.982, 9.072, 3.616], [2.631, 5.699, 4.532], [10.155, 1.532, 7.591], [2.129, 8.682, 4.423], [4.446, 4.997, 10.649], [5.525, 5.919, 3.706], [10.552, 2.696, 3.551], [5.872, 9.671, 1.941], [3.921, 10.171, 8.652]], "Y": [[2.124, 2.387, 10.059], [6.078, 7.669, 10.399]], "Zr": [[4.754, 0.067, 5.2], [5.039, 6.584, 7.138], [9.699, 1.722, 0.289], [8.028, 4.191, 6.554], [4.965, 3.507, 5.538]]}}, "run_times": ["melt and quench on the learned potential PET-MAD-S 1.6 (with VASP's single points, to correct its pressure), 6 runs (98 to 101 atoms): 6,835 to 7,837 s each on 4 vCPUs (AMD EPYC).", "r²SCAN+rVV10 relaxation in VASP, 6 runs (98 to 101 atoms): 371 to 627 s each on 16 vCPUs (AMD EPYC, Intel Xeon).", "r²SCAN response to a field in VASP, 4 runs (98 to 100 atoms): 738 to 2,245 s each on 16 vCPUs (AMD EPYC, Intel Xeon).", "r²SCAN+rVV10 force constants in VASP, 4 runs (98 to 100 atoms): 590 to 827 s each on 16 vCPUs (AMD EPYC, Intel Xeon).", "r²SCAN+rVV10 elastic constants in VASP, 6 runs (98 to 101 atoms): 963 to 1,398 s each on 16 vCPUs (AMD EPYC).", "HSE06 levels in VASP, 4 runs (98 to 100 atoms): 136 to 272 s each on 16 vCPUs (AMD EPYC, Intel Xeon).", "r²SCAN optical spectrum in VASP, 4 runs (98 to 100 atoms): 583 to 840 s each on 16 vCPUs (AMD EPYC)."]}